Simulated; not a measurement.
{"formula": "V2RuIr5", "space_group": "Amm2", "property": "optical response and colour of a metal", "method": {"name": "r²SCAN", "program": "dft", "known_error": "In our tests on 21 metals, its reflectance near 633 nm missed the measured one by 4 percentage points in the median, but by 19 to 28 in copper, TiN and AuAl₂, and in an earlier test by 38 in VN."}, "notes": ["The spectrum is that of independent particles, without local fields or spin–orbit coupling. The free electrons' damping isn't calculated, but taken as 0.1 eV. The transitions between bands are smeared by 0.1 eV, and their lifetimes, which would smooth peaks and dips, are left out.", "A reflectance is a flat surface's at normal incidence, and the colour is that of its mirror reflection in daylight. They and ε are means over polarisations. The film is free-standing and has that mean ε, and the sunlight is AM1.5G. The sphere is far smaller than the wavelength, and a value for a range is a mean over photon energy.", "The lowest plasmon is taken as the first energy at which ε₁ rises through zero with an ε₂ under 2, or under 5 if that zero is sharp."], "structure": {"cell": {"a": 4.318, "b": 5.407, "c": 9.397}, "sites": [["V", "2a", 0, 0, 0], ["V", "2b", 0.5, 0, 0.3351], ["Ru", "2a", 0, 0, 0.4989], ["Ir", "2b", 0.5, 0, 0.8346], ["Ir", "4d", 0, 0.2491, 0.2512], ["Ir", "4e", 0.5, 0.2491, 0.0826]], "relaxed_in": "r²SCAN", "starting_structure": "a calculated one from the Open Quantum Materials Database"}, "values": {"unscreened_plasma_energy_of_free_electrons_eV": 4.53, "least_unscreened_plasma_energy_over_polarisations_eV": 4.37, "polarisation_of_plasmon_and_onset": "none, as they are those of the mean ε", "lowest_plasmon_eV": null, "interband_onset_eV": null, "reflectance_percent": {"450 nm": 71, "550 nm": 66, "633 nm": 64, "650 nm": 63}, "permittivity_at_633_nm": {"ε1": 17, "ε2": 49}, "interband_ε2": {"0.5 eV": 70, "0.75 eV": 48, "1 eV": 35, "1.25 eV": 45, "1.5 eV": 46, "2 eV": 49, "3 eV": 36, "5 eV": 11}, "colour_CIELAB": {"L*": 85, "a*": 0, "b*": -4, "C*": 4}, "sunlight_absorbed_by_an_opaque_piece_percent": 35, "daylight_through_a_10_nm_film_percent": 7, "width_of_hyperbolic_range_eV": 0.0, "absorption_of_a_small_sphere_in_water_um2_per_um3": {"400 to 700 nm": 5.1, "700 to 1350 nm": 2.4}, "mean_interband_ε2_from_800_to_2500_nm": 46}, "ground_state": {"method": "r²SCAN", "program": "dft", "energy_above_hull_meV_per_atom": 0, "magnetic_order": "none"}, "notes_on_the_results": {"notes": ["The free electrons' plasma energy is 4.53 eV (4.8 along a, 4.4 along b and 4.5 along c). The mean ε₁ first rises through zero at 0.79 eV, but with an ε₂ of 50 that is too damped to count as a plasmon. The mean ε has no plasmon up to 24 eV.", "Up to 8 eV, the mean ε₂ of the transitions between bands has a local peak of 56 at 2.5 eV. It is already over 1 at 0.3 eV, the lowest energy that is looked at, so no onset is given.", "At 633 nm, depending on the polarisation, it reflects 68% along a, 61% along b and 61% along c, a contrast of 7 points.", "The absorption of a small sphere of it in water has no strong, clear peak between 0.5 and 5 eV, but rises to 39 μm² per μm³ by 5 eV. The sphere's plasmon needs ε₁ near −3.5 and a small ε₂.", "From 2.13 eV to 2.55 eV, ε₁ is negative for one polarisation and positive for another, and that is the widest of several such stretches. But to count as hyperbolic it has to be larger in size than ε₂ in both, and no such range is 0.05 eV wide. Within that stretch it comes nearest at 2.46 eV, where ε is −6.9 + 49i along a, 8.4 + 60i along b and 8.5 + 60i along c."]}, "run_times": {"this_property": ["r²SCAN single point with independent-particle optics (8 atoms, 576 k-points, 288-point k-mesh for the optics, 140 bands, k·p interpolation between the k-points): 2.1 min on 4 vCPUs (AMD EPYC)."]}}